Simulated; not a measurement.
{"material": "amorphous SiO₂/largely crystalline HfO₂ with an oxide layer of Li, at 10.9×10¹⁴ cations/cm²", "family": "thinner and thicker dipole layers between amorphous silica and largely crystalline hafnia", "design": {"dopant": "Li", "codopant": null, "share": 50, "cations": 12}, "added_cations_1e14_per_cm2": {"Li": 10.88}, "method": "Learned potentials made this structure. NEP89 quenched the two films, and PET-MAD relaxed them, and then, with every mass set to 25 u, melted the middle of the stack at 5000 K, held it at 3200 K for 4.5 ps, cooled it to 1400 K in 9 ps and then to 100 K, and relaxed it. r²SCAN at 500 eV (PAW, Γ point, dipole correction) then relaxed it for up to 12 steps, towards 0.12 eV/Å. Atoms tagged 0 stayed where the potentials put them, and those tagged 2 moved as one body. The undoped stacks' and crystalline oxides' values were calculated beforehand in the DFT code, with the same PAW files. A threshold shift is the vacuum step of a blank, which is the same stack with a layer of HfO₂, less this stack's. The blank's layer has as many cations as this one. What HSE06 adds to the blank is taken from a blank with eight. No cell was tested for whether bonds still join the silica to the hafnia.", "check_against_measurements": "At this dose the method failed its check. With La, Al and Y, mean shifts from the blank were 0.37 V off, where predicting no shift gives 0.29, though the three came out in the measured order. From the stack with no layer, which wasn't the check's zero, they were 0.20 V off. The measured values were interpolated or scaled from other doses, and the other elements and quantities are unchecked at this one. No measured shift was compared for Li.", "limits": "There is no silicon channel, gate metal or fixed charge, and the layer was put at the interface by hand. The potentials have no explicit long-range electrostatics. PET-MAD's energies favour large dipoles more than r²SCAN's do, so it probably exaggerates differences between layers. The slab's free faces can set its gap. The melt's height is fixed by an assumed volume for each oxide, which the added thickness mostly repeats.", "note": "This is one small glass. Its step scatters from glass to glass by 0.6 to 1.2 V, depending on the layer, so only the mean of many is a prediction. A state's shares are as the DFT code divides it among the atoms, and another division would give other shares.", "zero_of_the_shifts": "The blank only adds HfO₂ to HfO₂, which should shift nothing, yet its vacuum step lies 0.41 ± 0.05 V from that of the stack with no layer, for an unknown cause. So the zero of these shifts is unsure by about that much, and those from the blank were mostly more negative than the measured ones.", "threshold_shift_of_all_cells_V": {"mean": -1.073, "standard_error": 0.085, "cells": 125, "mean_from_the_stack_with_no_layer": -0.671}, "r2SCAN": {"vacuum_step_hafnia_less_silica_eV": -0.139, "slab_gap_eV": 4.259, "highest_filled_state_shares": {"Si": 0.0, "O": 0.95, "Hf": 0.05, "Li": 0.0}, "lowest_empty_state_shares": {"Si": 0.13, "O": 0.56, "Hf": 0.17, "Li": 0.14}, "threshold_shift_V": -1.226, "largest_force_left_eV_per_angstrom": 0.108, "dopants": {"Li": {"effective_coordination_number": 2.94, "oxygen_bond_angstrom": 1.954, "share_of_its_oxygens_on_Si": 0.72, "share_of_its_oxygens_on_Hf": 0.59}}, "Si_O_Si_bridges": 40, "oxygens_on_one_Si": 16, "O_O_bonds": 0}, "structure_from_the_learned_potentials": {"cell_angstrom": [10.5, 10.5, 28.0], "elements": "Si O O O O Si Si O O O Si O Si O O Si Si O Si Si O O O O O O O Si O O Si O O O O O O O Si O Si Si O O Si O Si O O O O Si O O O O Si O O O Si O O Si O O Si O O Si Si Si O O O O Hf O O Hf Hf O O O O O Hf O O O O O Hf O O O Hf O O O O O O Hf O O Hf Hf Hf O O O O O Hf O O Hf Hf Hf O O Hf O O Hf O O O O Hf Hf O O Hf O Hf O Hf Hf O Hf Hf O O Li Li Li Li Li O O O O Li O Li Li Li Li Li Li", "tags": "111110100100100011010101010011010011110010011010100100100001111001011011112111211211121112121122212211112122121221111112222221212122112222122222111111111111111111", "positions_angstrom": [[9.624, 3.78, 11.453], [8.187, 1.501, 13.865], [2.79, 5.784, 13.026], [9.938, 0.618, 12.22], [8.244, 9.356, 12.561], [1.683, 9.349, 5.954], [9.337, 6.479, 9.691], [3.358, 4.165, 8.55], [4.925, 0.256, 5.712], [8.762, 7.618, 10.694], [9.61, 0.079, 6.139], [5.833, 0.377, 8.179], [4.257, 6.566, 13.312], [0.012, 7.313, 8.831], [5.95, 8.423, 5.382], [5.747, 9.278, 8.448], [7.598, 1.798, 9.897], [4.548, 7.59, 12.072], [7.364, 8.308, 6.226], [5.736, 9.703, 15.982], [2.105, 6.207, 7.798], [9.284, 6.974, 13.279], [8.967, 1.576, 5.96], [0.577, 2.969, 11.663], [4.511, 8.769, 7.503], [5.361, 8.806, 9.949], [7.072, 8.589, 7.81], [4.584, 9.181, 5.909], [7.73, 0.241, 10.152], [3.559, 1.893, 9.878], [1.116, 0.447, 8.259], [3.527, 4.465, 15.37], [8.209, 4.13, 6.651], [3.106, 8.949, 5.231], [9.828, 2.406, 16.558], [3.864, 6.61, 9.622], [4.265, 3.155, 12.109], [7.186, 9.427, 15.3], [8.014, 2.541, 6.883], [8.266, 6.064, 8.551], [8.901, 0.135, 13.389], [0.682, 6.831, 7.426], [0.907, 7.991, 6.348], [0.603, 1.97, 14.105], [8.686, 9.276, 15.953], [1.533, 2.036, 8.244], [0.705, 1.57, 12.564], [8.243, 2.182, 8.454], [1.802, 5.273, 10.4], [2.145, 10.183, 7.266], [6.48, 2.259, 6.475], [4.726, 2.007, 11.079], [10.131, 0.107, 7.696], [10.202, 5.732, 6.77], [2.735, 8.775, 10.75], [7.892, 6.78, 6.057], [8.597, 5.654, 7.001], [3.987, 2.076, 7.284], [8.492, 9.428, 5.819], [9.698, 5.139, 10.544], [1.462, 9.692, 11.154], [5.581, 5.718, 13.616], [8.569, 2.701, 10.878], [5.31, 1.259, 6.916], [0.48, 10.253, 5.26], [6.145, 2.442, 10.282], [3.064, 2.584, 8.482], [0.919, 10.336, 9.756], [1.893, 0.466, 12.134], [2.675, 5.5, 9.117], [4.107, 7.9, 10.546], [9.291, 8.115, 12.193], [3.818, 7.25, 14.742], [3.76, 5.457, 19.079], [2.032, 9.31, 20.955], [7.635, 3.987, 15.4], [5.773, 1.334, 18.638], [3.845, 0.517, 19.057], [9.03, 9.31, 20.954], [3.092, 8.74, 16.261], [1.836, 6.728, 18.743], [3.782, 8.984, 22.768], [2.329, 2.872, 17.563], [1.925, 10.321, 16.917], [0.324, 0.052, 19.147], [2.028, 1.338, 20.754], [0.346, 3.976, 17.556], [0.352, 5.264, 19.171], [1.914, 5.424, 17.15], [5.531, 4.059, 20.954], [5.284, 3.108, 17.745], [9.032, 4.062, 20.957], [5.539, 7.0, 18.563], [8.965, 7.766, 16.43], [3.781, 1.291, 22.708], [0.28, 6.543, 22.718], [3.783, 10.423, 21.237], [0.278, 4.708, 15.169], [7.281, 6.542, 22.713], [2.032, 4.062, 20.952], [0.195, 7.788, 18.604], [7.352, 0.209, 19.196], [9.053, 5.111, 17.385], [3.772, 4.3, 17.345], [0.284, 3.732, 22.767], [7.252, 7.92, 18.63], [5.531, 7.838, 22.344], [0.28, 10.425, 21.238], [7.143, 4.232, 17.356], [7.28, 3.732, 22.769], [7.614, 2.584, 18.367], [0.28, 8.986, 22.767], [9.029, 1.338, 20.757], [5.546, 5.632, 17.046], [2.035, 5.761, 15.035], [1.521, 7.608, 15.692], [5.847, 0.497, 16.89], [9.344, 3.191, 14.765], [8.908, 6.833, 18.522], [9.03, 7.838, 22.344], [9.032, 6.59, 20.76], [3.782, 6.542, 22.716], [5.53, 2.587, 22.343], [5.529, 1.337, 20.757], [0.281, 1.292, 22.71], [1.969, 1.143, 18.579], [7.279, 8.983, 22.768], [5.282, 8.338, 16.772], [5.529, 6.585, 20.76], [9.152, 10.295, 17.108], [9.031, 2.587, 22.343], [2.03, 7.839, 22.347], [8.946, 4.104, 12.89], [7.137, 5.445, 19.077], [0.282, 5.177, 21.244], [5.532, 9.309, 20.952], [3.782, 5.176, 21.242], [7.282, 1.291, 22.714], [9.11, 1.225, 18.566], [7.282, 5.174, 21.242], [2.03, 6.59, 20.763], [2.031, 2.587, 22.34], [7.282, 10.425, 21.24], [3.781, 3.733, 22.767], [5.061, 0.621, 11.822], [0.45, 0.755, 15.669], [0.289, 9.362, 17.716], [7.637, 5.618, 13.475], [6.483, 9.973, 11.336], [7.38, 2.646, 12.537], [3.33, 7.914, 18.116], [9.62, 9.87, 14.671], [0.378, 8.621, 11.811], [4.409, 9.897, 15.033], [9.058, 9.782, 9.351], [0.218, 2.521, 18.902], [9.781, 6.743, 15.11], [4.151, 0.157, 13.312], [1.554, 6.535, 11.697], [5.496, 6.638, 15.485], [2.662, 4.134, 11.686], [4.599, 4.001, 13.757]]}, "structure_after_r2SCAN": {"cell_angstrom": [10.5, 10.5, 28.0], "elements": "Si O O O O Si Si O O O Si O Si O O Si Si O Si Si O O O O O O O Si O O Si O O O O O O O Si O Si Si O O Si O Si O O O O Si O O O O Si O O O Si O O Si O O Si O O Si Si Si O O O O Hf O O Hf Hf O O O O O Hf O O O O O Hf O O O Hf O O O O O O Hf O O Hf Hf Hf O O O O O Hf O O Hf Hf Hf O O Hf O O Hf O O O O Hf Hf O O Hf O Hf O Hf Hf O Hf Hf O O Li Li Li Li Li O O O O Li O Li Li Li Li Li Li", "tags": "111110100100100011010101010011010011110010011010100100100001111001011011112111211211121112121122212211112122121221111112222221212122112222122222111111111111111111", "positions_angstrom": [[9.723, 3.731, 11.349], [8.437, 1.496, 13.884], [3.006, 5.853, 12.964], [10.064, 0.604, 12.124], [8.38, 9.353, 12.554], [1.683, 9.349, 5.954], [9.354, 6.456, 9.68], [3.358, 4.165, 8.55], [4.925, 0.256, 5.712], [8.809, 7.561, 10.733], [9.61, 0.079, 6.139], [5.833, 0.377, 8.179], [4.499, 6.58, 13.25], [0.012, 7.313, 8.831], [5.95, 8.423, 5.382], [5.747, 9.278, 8.448], [7.59, 1.812, 9.892], [4.736, 7.612, 12.017], [7.364, 8.308, 6.226], [6.075, 9.789, 15.877], [2.105, 6.207, 7.798], [9.366, 6.934, 13.305], [8.967, 1.576, 5.96], [0.664, 2.895, 11.455], [4.511, 8.769, 7.503], [5.387, 8.81, 9.937], [7.072, 8.589, 7.81], [4.584, 9.181, 5.909], [7.736, 0.26, 10.172], [3.56, 1.887, 9.868], [1.116, 0.447, 8.259], [3.81, 4.547, 15.27], [8.209, 4.13, 6.651], [3.106, 8.949, 5.231], [10.174, 2.463, 16.48], [3.917, 6.568, 9.609], [4.307, 3.177, 12.06], [7.533, 9.496, 15.22], [8.014, 2.541, 6.883], [8.266, 6.064, 8.551], [9.094, 0.122, 13.353], [0.682, 6.831, 7.426], [0.907, 7.991, 6.348], [0.826, 2.011, 13.948], [9.036, 9.31, 15.865], [1.533, 2.036, 8.244], [0.845, 1.555, 12.419], [8.243, 2.182, 8.454], [1.821, 5.318, 10.42], [2.145, 10.183, 7.266], [6.48, 2.259, 6.475], [4.768, 2.034, 11.026], [10.131, 0.107, 7.696], [10.202, 5.732, 6.77], [2.773, 8.67, 10.753], [7.892, 6.78, 6.057], [8.597, 5.654, 7.001], [3.987, 2.076, 7.284], [8.492, 9.428, 5.819], [9.742, 5.069, 10.425], [1.525, 9.632, 11.128], [5.81, 5.698, 13.495], [8.557, 2.703, 10.894], [5.31, 1.259, 6.916], [0.48, 10.253, 5.26], [6.129, 2.474, 10.158], [3.064, 2.584, 8.482], [0.96, 10.275, 9.734], [2.012, 0.414, 12.056], [2.675, 5.5, 9.117], [4.18, 7.858, 10.526], [9.369, 8.066, 12.215], [4.134, 7.296, 14.677], [4.124, 5.568, 18.965], [2.397, 9.421, 20.839], [7.959, 4.11, 15.279], [6.138, 1.434, 18.52], [4.207, 0.62, 18.943], [9.396, 9.421, 20.838], [3.43, 8.841, 16.174], [2.181, 6.843, 18.638], [4.148, 9.095, 22.652], [2.68, 2.98, 17.478], [2.278, 10.437, 16.793], [0.688, 0.159, 19.024], [2.393, 1.448, 20.638], [0.704, 4.054, 17.488], [0.698, 5.378, 19.058], [2.255, 5.518, 17.06], [5.896, 4.169, 20.838], [5.628, 3.207, 17.643], [9.397, 4.173, 20.841], [5.897, 7.091, 18.465], [9.278, 7.804, 16.363], [4.146, 1.402, 22.592], [0.645, 6.654, 22.603], [4.148, 10.534, 21.121], [0.579, 4.769, 15.08], [7.647, 6.653, 22.597], [2.398, 4.173, 20.836], [0.544, 7.898, 18.502], [7.717, 0.309, 19.069], [9.403, 5.191, 17.277], [4.127, 4.406, 17.234], [0.649, 3.843, 22.651], [7.607, 8.001, 18.546], [5.896, 7.948, 22.228], [0.646, 10.536, 21.122], [7.482, 4.33, 17.258], [7.645, 3.843, 22.653], [7.964, 2.672, 18.238], [0.646, 9.096, 22.651], [9.394, 1.449, 20.641], [5.893, 5.728, 16.925], [2.308, 5.86, 14.988], [1.855, 7.722, 15.64], [6.18, 0.598, 16.765], [9.665, 3.239, 14.709], [9.269, 6.921, 18.426], [9.396, 7.949, 22.229], [9.398, 6.7, 20.644], [4.148, 6.653, 22.6], [5.896, 2.697, 22.227], [5.894, 1.448, 20.642], [0.646, 1.403, 22.594], [2.337, 1.245, 18.468], [7.645, 9.094, 22.652], [5.631, 8.433, 16.677], [5.894, 6.696, 20.644], [9.531, 10.358, 16.979], [9.397, 2.698, 22.227], [2.396, 7.95, 22.232], [9.195, 4.079, 12.833], [7.489, 5.533, 18.96], [0.647, 5.288, 21.129], [5.898, 9.419, 20.836], [4.147, 5.286, 21.127], [7.647, 1.402, 22.599], [9.467, 1.308, 18.446], [7.647, 5.285, 21.126], [2.395, 6.7, 20.647], [2.397, 2.698, 22.224], [7.648, 10.536, 21.125], [4.146, 3.844, 22.652], [5.138, 0.658, 11.761], [0.768, 0.804, 15.579], [0.672, 9.468, 17.61], [7.816, 5.512, 13.495], [6.523, 9.966, 11.357], [7.635, 2.662, 12.652], [3.665, 8.036, 18.022], [9.941, 9.851, 14.546], [0.454, 8.564, 11.803], [4.75, 9.966, 14.922], [9.135, 9.807, 9.508], [0.563, 2.629, 18.823], [9.882, 6.57, 15.097], [4.291, 0.248, 13.282], [1.688, 6.647, 11.687], [5.833, 6.744, 15.381], [2.802, 4.242, 11.695], [4.768, 4.012, 13.678]]}, "run_times": ["melt and quench of 2 cells with the learned potential PET-MAD, 64 runs (162 atoms): 2,382 to 5,534 s each on 4 vCPUs (AMD EPYC, Intel Xeon).", "r²SCAN relaxation, 125 runs (162 atoms): 84 to 815 s each on 16 vCPUs (AMD EPYC, Intel Xeon).", "HSE06 single point, 4 runs (162 atoms): 413 to 590 s each on 16 vCPUs (AMD EPYC)."]}